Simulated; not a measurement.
{"formula": "Ca2ZnAl", "space_group": "Amm2", "property": "Bader charges", "method": {"name": "r²SCAN, with Bader's analysis of the density", "program": "our DFT code", "known_error": "In our tests on over 100 crystals, our DFT code's and VASP's mean charges of an element differed by 0.01 e in the median, and by about 0.3 e at most, in perchlorates, where our DFT code's match a calculation with all the electrons."}, "notes": ["A Bader charge is not an oxidation state: in a salt it's usually smaller, and in an alloy it also counts how the atoms share the space.", "Our own script averages the atoms' charges, and gives any maximum of the density on a bond between two like atoms of a non-metal or metalloid to those atoms.", "Electrons between the atoms, as in an electride, count as an atom's unless the density has a maximum there."], "structure": {"cell": {"a": 4.575, "b": 3.984, "c": 11.713}, "sites": [["Ca", "2a", 0, 0, 0], ["Ca", "2b", 0.5, 0, 0.2976], ["Zn", "2a", 0, 0, 0.7063], ["Al", "2b", 0.5, 0, 0.5877]], "relaxed_in": "r²SCAN", "starting_structure": "a calculated one from the Alexandria database"}, "values": {"mean_charges_e": {"Ca": 1.3, "Zn": -1.52, "Al": -1.08}, "mean_basin_volumes_Å3": {"Ca": 16.7, "Zn": 36.7, "Al": 36.6}}, "ground_state": {"method": "r²SCAN", "program": "our DFT code", "energy_above_hull_meV_per_atom": 43, "magnetic_order": "none"}, "run_times": {"this_property": ["Our DFT code, r²SCAN single point with Bader charges (4 atoms, 1,920 k-points): 39 s on 4 vCPUs (AMD EPYC)."]}}